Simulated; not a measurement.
{"formula": "Y2RhSi2", "space_group": "P4/mbm", "property": "Bader charges", "method": {"name": "r²SCAN, with Bader's analysis of the density", "program": "our DFT code", "known_error": "In our tests on over 100 crystals, our DFT code's and VASP's mean charges of an element differed by 0.01 e in the median, and by about 0.3 e at most, in perchlorates, where our DFT code's match a calculation with all the electrons."}, "notes": ["A Bader charge is not an oxidation state: in a salt it's usually smaller, and in an alloy it also counts how the atoms share the space.", "Our own script averages the atoms' charges, and gives any maximum of the density on a bond between two like atoms of a non-metal or metalloid to those atoms.", "Electrons between the atoms, as in an electride, count as an atom's unless the density has a maximum there."], "values": {"mean_charges_e": {"Y": 1.55, "Rh": -1.21, "Si": -0.95}, "mean_basin_volumes_Å3": {"Y": 15.4, "Rh": 24.2, "Si": 20.3}}, "structure": {"cell": {"a": 6.562, "c": 4.441}, "sites": [["Y", "4g", 0.1749, 0.6749, 0], ["Rh", "2b", 0, 0, 0.5], ["Si", "4h", 0.3668, 0.8668, 0.5]], "relaxed_in": "r²SCAN", "starting_structure": "a calculated one from the Alexandria database"}, "ground_state": {"method": "r²SCAN", "program": "our DFT code", "energy_above_hull_meV_per_atom": 62, "magnetic_order": "none"}, "notes_on_the_results": {"notes": ["The remaining notes are on the crystal's structure and ground state.", "The crystal lies 62 meV per atom above another structure of this formula, one from the Materials Project in space group C2/m."]}, "run_times": {"this_property": ["Our DFT code, r²SCAN single point with Bader charges (10 atoms, 448 k-points): 22 s on 4 vCPUs (Intel Xeon)."]}}